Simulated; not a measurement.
{"formula": "VI2", "space_group": "P-3m1", "property": "magnetic ordering temperature, exchange couplings and magnons", "method": {"name": "r²SCAN+U+rVV10 (U = 1 eV on V) fit to collinear orders' energies, with a classical Monte Carlo", "program": "The DFT code and UppASD 6.0.2", "known_error": "On oxides and fluorides with a U it was mostly too low, and came within a quarter of the measured ordering temperature for 7 of 9 in our first test but only 1 of 11 in a second, where it gave 0.1 to 2 times the measured one, and it was far too high for a ferromagnetic iodide."}, "notes": ["These values belong to the calculated collinear order, which may well not be the real one, and another order would have others.", "The couplings are from the energies of collinear orders, with the relaxed crystal held. 16 runs were made, in cells of up to 12 atoms. The k-meshes have 24 to 72 points. The order's distortion, which is averaged out of the structure, is left out of these runs too. It lowers the calculated order, so the model can understate that order's stability and its ordering temperature.", "The model leaves out anisotropy, which can hold a collinear order against a small gain.", "The Curie–Weiss temperature is much rougher than an ordering temperature, and can have the wrong sign where couplings compete.", "A coupling's neighbours are the number of such pairs that an atom of its first site has, on average.", "With the same couplings, quantum spins S would have mean-field and Curie–Weiss temperatures (S + 1)/S times as large as these classical ones.", "With a U the couplings and magnons may still be too strong. Classical spins order too low, which can hide that in the temperature.", "The values leave out spin–orbit coupling.", "The remaining notes are on the crystal's structure and ground state.", "In our tests on five chlorides and bromides, the gap in r²SCAN with a U was up to 1.5 eV too narrow.", "r²SCAN+U+rVV10 can choose the wrong magnetic order, or give one to a crystal that really has none."], "caution": "Some of these results are doubtful; see the notes after them.", "values": {"neel_temperature_K": null, "mean_field_temperature_K": null, "curie_weiss_temperature_K": 8.8, "model_keeps_the_order": false, "magnon_bandwidth_meV": null, "mean_spins_with_what_they_induce_μB": {"V": 3.0}, "chief_couplings": [{"pair": "V–V", "distance_Å": 4.08, "neighbours": 6, "spins": "33% opposed", "J_meV": 0.73}, {"pair": "V–V", "distance_Å": 6.76, "neighbours": 2, "spins": "opposed", "J_meV": -0.09}, {"pair": "V–V", "distance_Å": 7.08, "neighbours": 6, "spins": "67% opposed", "J_meV": -0.08}, {"pair": "V–V", "distance_Å": 7.9, "neighbours": 12, "spins": "67% opposed", "J_meV": 0.03}, {"pair": "V–V", "distance_Å": 8.17, "neighbours": 6, "spins": "67% opposed", "J_meV": -0.32}]}, "measured": ["Measured: Curie-Weiss temperature -143 K (CdI2 type, from high-temperature susceptibility, magnetic susceptibility).", "Measured: Curie-Weiss temperature -143 K."], "structure": {"cell": {"a": 4.085, "c": 6.762}, "sites": [["V", "1a", 0, 0, 0], ["I", "2d", "1/3", "2/3", 0.2397]], "relaxed_in": "r²SCAN+U+rVV10 (U = 1 eV on V)", "starting_structure": "a calculated one from the Materials Project"}, "ground_state": {"method": "r²SCAN+U+rVV10", "program": "dft", "energy_above_hull_meV_per_atom": 0, "magnetic_order": "antiferromagnetic", "kind_of_order_is_decided_in_this_method": false}, "notes_on_the_results": {"notes": ["They are fitted to E = −Σ J e·e over pairs of unit vectors, so a positive J favours parallel spins. There are 5 couplings, out to 8.2 Å, which take in those of longer bonds. The fit misses the energies by 0.04 meV per spin, where those energies span 2.9 meV per spin. So large a misfit could hide weak couplings that matter, so the results are rough.", "All of one atom's couplings add up to: V +2.28 meV. In such a sum each counts as positive where it favours this order.", "Cooled in UppASD, the model ends in a spiral or canted state, 0.34 meV per spin below this order. That gain is 23.2% of the cooled state's energy. In that state the V–V pairs at 4.08 Å that are opposed in this order have a mean cosine of +0.60, and the V–V pairs at 8.17 Å that are opposed in this order have a mean cosine of −0.18.", "In a classical Monte Carlo (UppASD) the cooled state orders at 3.2 K, against 11 K in mean field. Since that state isn't the collinear order that was calculated, neither of its temperatures is given as a value.", "The remaining notes are on the crystal's structure and ground state.", "In its magnetic order, a distortion strains the crystal by up to 0.5% and shifts atoms by up to 0.02 Å, which is averaged out in the structure that is given."]}, "run_times": {"this_property": ["r²SCAN+U+rVV10 single point, 16 runs (spin-polarised): from 8 s (6 atoms, 72 k-points) to 20 s (12 atoms, 24 k-points) on 4 vCPUs (AMD EPYC), summing to 4.0 min.", "UppASD, classical Heisenberg Monte Carlo temperature scan with the model's ground state (4 spins and 64 couplings per cell, supercells of some thousands of spins): 24 s on 16 vCPUs (AMD EPYC).", "Together these used 23 vCPU-minutes."]}}